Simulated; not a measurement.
{"formula": "CoMn4O8", "space_group": "C2/m", "property": "plasma frequency and Fermi velocity", "method": {"name": "r²SCAN+U (U = 2.3 eV on Co and 1.7 eV on Mn)", "program": "The DFT code and BoltzTraP2 26.3.1", "known_error": "In our tests on 28 metals, its plasma frequencies missed the measured ones by 13% in the median and were mostly too high, most of all in the magnets Fe and FeSn, at 1.7 and 2.6 times the measured."}, "notes": ["These figures depend on the U, and this method can leave a real Mott insulator metallic.", "These are the figures of the magnetic order that is given, and can change much with that order.", "The remaining notes are on the crystal's structure and ground state.", "r²SCAN+U can choose the wrong magnetic order, or give one to a crystal that really has none."], "caution": "Some of these results are doubtful; see the notes after them.", "values": {"plasma_frequency_eV": null, "rms_fermi_velocity_1e5_m_per_s": null, "resistivity_times_mean_free_path_1e-16_ohm_m2": null, "spin_polarisation_of_current_percent": null}, "structure": {"cell": {"a": 10.13, "b": 5.683, "c": 5.975, "beta": 121.63}, "sites": [["Co", "2a", 0, 0, 0], ["Mn", "2b", 0, 0.5, 0], ["Mn", "2c", 0, 0, 0.5], ["Mn", "4e", 0.25, 0.25, 0], ["O", "4i", 0.2249, 0, 0.1885], ["O", "4i", 0.2464, 0, 0.7859], ["O", "8j", 0.0279, 0.2451, 0.8066]], "relaxed_in": "r²SCAN+U (U = 2.3 eV on Co and 1.7 eV on Mn)", "starting_structure": "a calculated one from the Alexandria database"}, "ground_state": {"method": "r²SCAN+U", "program": "dft", "energy_above_hull_meV_per_atom": 89, "magnetic_order": "ferromagnetic", "kind_of_order_is_decided_in_this_method": false}, "notes_on_the_results": {"notes": ["BoltzTraP2 interpolated the bands from 1025 irreducible k-points. The sums over the Fermi surface are at 300 K, without spin–orbit coupling. The plasma frequency is Drude's, unscreened. All electrons are taken to have one mean free path λ, which isn't calculated. Correlations that make electrons heavier are left out. The figures below failed a check, so they are only a guide, and aren't given as values.", "The plasma frequency is 0.28 eV along b, 0.23 at 3° from the normal to the bc plane and 0.16 at 3° from c, with a root mean square of 0.23. The root-mean-square velocity is 1.37 × 10⁵ m/s.", "The resistivity times λ is 976 × 10⁻¹⁶ Ω m² along b, 1600 at 4° from the normal to the bc plane and 2400 at 4° from c, with a harmonic mean of 1400. A product of over 999 isn't given as a value, since it is only rough, and the k-mesh's noise can make it far too low.", "The mean plasma frequency is 0.23 eV for the majority spin and 0.00 eV for the minority spin, which add in squares. In these sums the two spins have 0.01 and 0.00 states per eV and atom. With one relaxation time, the current's spin polarisation is 100%, in favour of the majority spin.", "With under 0.02 states per eV and atom at the Fermi level the sums are unsure, since the k-meshes may miss or misjudge such small pockets of carriers. The valence and conduction bands overlap by next to nothing, if at all, so the number of carriers depends strongly on the temperature.", "A plasma frequency under 0.2 eV may be mostly the k-mesh's noise.", "The remaining notes are on the crystal's structure and ground state.", "The crystal comes out as a metal with its U, which suits insulators: a U favours moments, and an order of charges or orbitals that would open a gap can be missed."]}, "run_times": {"this_property": ["r²SCAN+U single point with band energies, 6 runs (13 atoms, 675 k-points, spin-polarised): from 33 s (bands at 150 k-points) to 50 s (bands at 512 k-points) on 16 vCPUs (AMD EPYC), summing to 4.3 min.", "BoltzTraP2, band interpolation and Boltzmann transport, 3 runs (13 atoms, 3 bands): from 3 s (150 irreducible k-points) to 5 s (1,025 irreducible k-points) on 4 vCPUs (AMD EPYC), summing to 11 s.", "Together these used 69 vCPU-minutes."]}}